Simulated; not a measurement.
{"material": "amorphous SiO₂/largely crystalline HfO₂ with an oxide layer of 50% Gd and 50% Tm", "family": "dipole layers between amorphous silica and largely crystalline hafnia", "design": {"dopant": "Tm", "codopant": "Gd", "share": 50}, "added_cations_1e14_per_cm2": {"Gd": 3.63, "Tm": 3.63}, "method": "Learned potentials made this structure. NEP89 quenched the two films, and PET-MAD relaxed them, and then, with every mass set to 25 u, melted the middle of the stack at 5000 K, held it at 3200 K for 4.5 ps, cooled it to 1400 K in 9 ps and then to 100 K, and relaxed it. r²SCAN in VASP at 420 eV (PAW, Γ point, dipole correction) then relaxed it for up to 12 steps, towards 0.12 eV/Å. Atoms tagged 0 stayed where the potentials put them, and those tagged 2 moved as one body. A threshold shift is the vacuum step of a blank, which is the same stack with a layer of HfO₂, less this stack's. The learned potential is poor for open 4f shells, so it melted Y in place of Gd, and only the DFT relaxation tells the two apart. There Gd is trivalent, with its 4f electrons held in the core, so their levels are left out of the gap. The learned potential is poor for open 4f shells, so it melted Lu in place of Tm, and only the DFT relaxation tells the two apart. There Tm is trivalent, with its 4f electrons held in the core, so their levels are left out of the gap. Our DFT code has no PAW file of Eu, Gd or Yb with 4f in the core, so VASP calculated these cells. The undoped ones are our DFT code's.", "check_against_measurements": "This method missed its check: for six elements, differences between mean shifts were 0.32 V off, where 0.25 was allowed and predicting no change gives 0.44. That supports a large change's direction, and not its size. The other quantities are unchecked. Measured with Gd alone, in other stacks: about −0.35 V from a cap of unknown dose, though +0.11 V without the gate's silicon overlayer (Caraveo-Frescas et al., Applied Physics Letters, 2012). No measured shift was compared for Tm.", "limits": "There is no silicon channel, gate metal or fixed charge, and the layer was put at the interface by hand. The potentials have no explicit long-range electrostatics. PET-MAD's energies favour large dipoles more than r²SCAN's do, so it probably exaggerates differences between layers. The slab's free faces can set its gap. The melt's height is fixed by an assumed volume for each oxide, which the added thickness mostly repeats.", "note": "This is one small glass. Its step scatters from glass to glass by 0.6 to 1.2 V, depending on the layer, so only the mean of many is a prediction. A state's shares are of its weight inside VASP's PAW spheres, and another division would give other shares.", "caution": "Some of these results are doubtful; see the notes after them.", "zero_of_the_shifts": "The blank only adds HfO₂ to HfO₂, which should shift nothing, yet its vacuum step lies 0.26 ± 0.05 V from that of the stack with no layer, for an unknown cause. So the zero of these shifts is unsure by about that much, and those from the blank were mostly more negative than the measured ones.", "threshold_shift_of_all_cells_V": {"mean": -0.281, "standard_error": 0.082, "cells": 128, "mean_from_the_stack_with_no_layer": -0.016}, "r2SCAN": {"vacuum_step_hafnia_less_silica_eV": -0.265, "slab_gap_eV": 3.932, "highest_filled_state_shares": {"Si": 0.0, "O": 0.94, "Hf": 0.06, "Tm": 0.0, "Gd": 0.0}, "lowest_empty_state_shares": {"Si": 0.0, "O": 0.14, "Hf": 0.76, "Tm": 0.03, "Gd": 0.07}, "threshold_shift_V": -1.243, "largest_force_left_eV_per_angstrom": 0.178, "dopants": {"Gd": {"effective_coordination_number": 5.25, "oxygen_bond_angstrom": 2.32, "share_of_its_oxygens_on_Si": 0.61, "share_of_its_oxygens_on_Hf": 0.5}, "Tm": {"effective_coordination_number": 5.47, "oxygen_bond_angstrom": 2.241, "share_of_its_oxygens_on_Si": 0.3, "share_of_its_oxygens_on_Hf": 0.7}}, "Si_O_Si_bridges": 39, "oxygens_on_one_Si": 18, "O_O_bonds": 0}, "structure_from_the_learned_potentials": {"cell_angstrom": [10.5, 10.5, 29.0], "elements": "Si O O O O O O Si O Si O O Si O Si Si O O O O O O O Si O Si Si Si O Si O O Si O Si O O O Si Si O O O O O O Si Si O O O O O O Si Si O O O O O Si Si O O O O Si O Si O Si O Hf Hf O Hf Hf Hf O O Hf Hf O O Hf Hf O Hf O O O O O O O Hf O Hf Hf O O O Hf O O O O O O Hf O O Hf O O O Hf O O O Hf O O O Hf O Hf O O O O O O O Hf Hf O Hf Hf O O O O Tm O Gd O Tm O O O O Gd O O Gd Gd O Tm O O O Tm", "tags": "00010101010100010110011010101001110000010110100111100011001011001011111012222121222122121121212221111221221122111111122222211221112121211221211111111111111111111111", "positions_angstrom": [[4.192, 7.309, 6.206], [10.113, 2.678, 6.882], [5.676, 0.878, 5.084], [4.342, 7.241, 15.693], [7.445, 2.252, 6.59], [5.063, 5.066, 11.647], [2.158, 2.069, 6.361], [7.1, 6.482, 17.005], [2.629, 6.923, 5.979], [1.716, 1.773, 12.493], [1.363, 6.406, 8.307], [2.622, 5.911, 10.648], [7.486, 5.762, 8.541], [6.693, 7.176, 8.428], [5.198, 10.013, 5.904], [8.695, 0.262, 9.725], [8.448, 8.192, 6.34], [7.45, 5.339, 10.113], [7.233, 5.692, 12.795], [10.499, 6.681, 5.939], [5.989, 3.708, 5.217], [3.66, 3.451, 10.087], [0.488, 7.622, 10.391], [3.377, 1.341, 7.157], [8.735, 10.4, 14.538], [1.363, 6.176, 6.679], [9.463, 9.049, 14.027], [5.959, 2.256, 5.967], [6.051, 9.722, 14.918], [1.162, 3.162, 7.043], [6.44, 9.789, 6.925], [6.876, 3.22, 11.389], [1.168, 6.214, 9.937], [10.126, 10.216, 10.312], [8.837, 1.728, 7.187], [5.156, 6.067, 5.847], [8.263, 9.516, 8.743], [6.666, 4.734, 7.587], [5.213, 7.354, 9.045], [0.294, 4.36, 12.153], [4.788, 8.552, 5.3], [5.254, 1.035, 11.74], [4.778, 5.789, 9.284], [4.737, 2.256, 7.067], [7.754, 0.675, 10.992], [1.644, 3.34, 8.598], [6.424, 5.077, 5.993], [6.763, 1.681, 11.825], [6.93, 1.604, 13.457], [9.445, 3.667, 12.65], [2.033, 1.524, 10.869], [8.926, 6.031, 7.857], [8.643, 1.626, 8.795], [3.774, 10.405, 6.573], [1.536, 6.047, 14.432], [6.72, 4.847, 11.514], [4.245, 7.67, 7.804], [7.83, 5.786, 5.492], [4.952, 8.413, 10.21], [1.404, 4.589, 6.356], [0.52, 5.615, 13.195], [0.272, 9.008, 11.203], [8.938, 6.659, 6.347], [8.978, 0.225, 6.575], [1.759, 9.379, 11.77], [2.813, 1.052, 8.654], [0.286, 4.991, 10.623], [2.515, 2.411, 9.602], [0.371, 1.137, 13.041], [3.977, 5.028, 10.435], [6.37, 5.735, 18.24], [8.029, 9.513, 7.133], [2.76, 9.863, 15.688], [9.587, 1.614, 23.489], [4.339, 9.448, 22.388], [0.84, 8.009, 23.912], [6.088, 1.612, 23.489], [4.163, 1.811, 17.443], [9.587, 6.864, 23.488], [4.293, 9.261, 13.124], [2.589, 8.331, 22.095], [7.837, 9.45, 22.391], [2.588, 6.86, 23.485], [4.327, 4.355, 20.197], [0.835, 5.568, 23.854], [0.838, 4.197, 22.386], [9.719, 5.195, 19.642], [7.833, 5.57, 23.861], [2.683, 0.2, 19.878], [1.536, 8.5, 17.6], [7.839, 2.763, 23.915], [9.483, 9.128, 17.132], [6.088, 3.083, 22.1], [2.347, 7.307, 13.873], [7.839, 8.012, 23.916], [4.337, 8.009, 23.914], [7.836, 4.2, 22.389], [6.741, 8.079, 17.04], [10.49, 7.23, 17.3], [5.926, 0.313, 19.724], [7.629, 9.754, 20.095], [2.588, 3.08, 22.094], [4.336, 2.76, 23.914], [0.855, 10.368, 16.73], [7.833, 0.321, 23.864], [9.576, 0.361, 21.904], [9.461, 3.802, 15.352], [7.894, 1.116, 16.766], [0.84, 2.759, 23.913], [2.583, 0.356, 21.903], [2.603, 4.934, 19.26], [10.205, 0.635, 18.547], [3.512, 6.324, 18.147], [8.732, 1.898, 18.331], [0.828, 5.546, 18.094], [2.742, 3.572, 17.77], [0.418, 9.188, 14.797], [0.838, 9.447, 22.387], [9.587, 8.335, 22.1], [6.083, 0.36, 21.904], [0.835, 0.318, 23.856], [4.338, 4.198, 22.386], [2.584, 5.606, 21.902], [4.492, 1.788, 15.478], [6.999, 2.054, 19.386], [6.088, 6.861, 23.488], [6.082, 5.609, 21.902], [6.106, 4.07, 19.36], [4.226, 1.597, 19.626], [1.066, 9.572, 20.306], [4.338, 0.318, 23.859], [9.596, 3.635, 18.203], [6.089, 8.334, 22.1], [4.236, 9.499, 20.122], [9.576, 5.61, 21.903], [5.054, 0.698, 13.954], [7.634, 9.738, 16.198], [9.588, 3.085, 22.1], [2.588, 1.611, 23.486], [2.32, 9.274, 13.86], [4.338, 5.567, 23.858], [8.684, 6.219, 16.895], [7.929, 4.428, 20.215], [0.896, 4.343, 20.3], [9.616, 9.296, 19.571], [6.527, 5.84, 15.575], [8.767, 5.57, 14.452], [5.36, 3.436, 17.592], [4.261, 5.202, 16.486], [9.761, 8.759, 12.464], [5.322, 0.042, 17.77], [2.383, 4.913, 15.238], [2.424, 0.633, 17.92], [5.817, 7.596, 14.209], [9.671, 7.172, 19.239], [8.351, 7.961, 14.563], [3.805, 8.527, 17.281], [3.822, 10.008, 11.042], [2.966, 0.964, 13.197], [9.334, 2.019, 14.222], [0.328, 6.412, 15.474], [0.425, 1.662, 15.98], [1.613, 3.411, 12.466], [0.679, 3.788, 16.601]]}, "structure_after_r2SCAN": {"cell_angstrom": [10.5, 10.5, 29.0], "elements": "Si O O O O O O Si O Si O O Si O Si Si O O O O O O O Si O Si Si Si O Si O O Si O Si O O O Si Si O O O O O O Si Si O O O O O O Si Si O O O O O Si Si O O O O Si O Si O Si O Hf Hf O Hf Hf Hf O O Hf Hf O O Hf Hf O Hf O O O O O O O Hf O Hf Hf O O O Hf O O O O O O Hf O O Hf O O O Hf O O O Hf O O O Hf O Hf O O O O O O O Hf Hf O Hf Hf O O O O Tm O Gd O Tm O O O O Gd O O Gd Gd O Tm O O O Tm", "tags": "00010101010100010110011010101001110000010110100111100011001011001011111012222121222122121121212221111221221122111111122222211221112121211221211111111111111111111111", "positions_angstrom": [[4.192, 7.309, 6.206], [10.113, 2.678, 6.882], [5.676, 0.878, 5.084], [4.463, 7.234, 15.403], [7.445, 2.252, 6.59], [5.049, 5.038, 11.631], [2.158, 2.069, 6.361], [7.239, 6.55, 16.882], [2.629, 6.923, 5.979], [1.663, 1.743, 12.434], [1.363, 6.406, 8.307], [2.596, 5.87, 10.632], [7.486, 5.762, 8.541], [6.693, 7.176, 8.428], [5.198, 10.013, 5.904], [8.714, 0.26, 9.718], [8.448, 8.192, 6.34], [7.45, 5.346, 10.099], [7.201, 5.756, 12.726], [10.499, 6.681, 5.939], [5.989, 3.708, 5.217], [3.672, 3.431, 10.065], [0.471, 7.604, 10.356], [3.377, 1.341, 7.157], [8.748, 10.374, 14.473], [1.363, 6.176, 6.679], [9.52, 9.055, 13.966], [5.959, 2.256, 5.967], [6.112, 9.773, 14.799], [1.162, 3.162, 7.043], [6.44, 9.789, 6.925], [6.887, 3.233, 11.342], [1.146, 6.193, 9.921], [10.164, 10.22, 10.235], [8.837, 1.728, 7.187], [5.156, 6.067, 5.847], [8.263, 9.516, 8.743], [6.666, 4.734, 7.587], [5.213, 7.354, 9.045], [0.258, 4.329, 12.054], [4.788, 8.552, 5.3], [5.272, 1.076, 11.665], [4.762, 5.792, 9.279], [4.737, 2.256, 7.067], [7.777, 0.669, 10.979], [1.644, 3.34, 8.598], [6.424, 5.077, 5.993], [6.787, 1.699, 11.785], [6.948, 1.608, 13.406], [9.397, 3.697, 12.594], [1.987, 1.506, 10.814], [8.926, 6.031, 7.857], [8.643, 1.626, 8.795], [3.774, 10.405, 6.573], [1.625, 6.061, 14.204], [6.71, 4.849, 11.484], [4.245, 7.67, 7.804], [7.83, 5.786, 5.492], [5.025, 8.414, 10.211], [1.404, 4.589, 6.356], [0.559, 5.619, 13.019], [0.297, 9.015, 11.136], [8.938, 6.659, 6.347], [8.978, 0.225, 6.575], [1.793, 9.395, 11.654], [2.813, 1.052, 8.654], [0.243, 4.95, 10.518], [2.505, 2.414, 9.598], [0.296, 1.131, 12.934], [3.965, 5.011, 10.423], [6.582, 5.813, 18.152], [8.029, 9.513, 7.133], [2.963, 9.879, 15.465], [9.849, 1.709, 23.192], [4.601, 9.542, 22.091], [1.102, 8.104, 23.615], [6.35, 1.707, 23.192], [4.406, 1.934, 17.236], [9.849, 6.958, 23.191], [4.351, 9.309, 12.956], [2.851, 8.426, 21.798], [8.098, 9.545, 22.094], [2.85, 6.955, 23.188], [4.541, 4.415, 19.929], [1.096, 5.663, 23.558], [1.1, 4.292, 22.089], [9.961, 5.268, 19.39], [8.095, 5.665, 23.564], [2.934, 0.265, 19.601], [1.668, 8.58, 17.365], [8.101, 2.858, 23.618], [9.547, 9.198, 16.976], [6.35, 3.178, 21.803], [2.427, 7.302, 13.608], [8.101, 8.107, 23.619], [4.599, 8.104, 23.617], [8.098, 4.295, 22.092], [6.792, 8.127, 16.891], [10.632, 7.311, 17.071], [6.206, 0.391, 19.469], [7.883, 9.837, 19.827], [2.85, 3.175, 21.797], [4.598, 2.854, 23.617], [1.034, 10.441, 16.546], [8.095, 0.416, 23.567], [9.838, 0.456, 21.607], [9.625, 3.828, 15.27], [8.201, 1.328, 16.488], [1.102, 2.854, 23.616], [2.845, 0.451, 21.606], [2.831, 5.022, 19.01], [10.464, 0.702, 18.291], [3.727, 6.372, 17.863], [9.0, 1.99, 18.117], [1.053, 5.64, 17.839], [2.992, 3.637, 17.527], [0.518, 9.224, 14.669], [1.1, 9.542, 22.09], [9.848, 8.43, 21.803], [6.345, 0.455, 21.607], [1.096, 0.413, 23.56], [4.6, 4.293, 22.09], [2.846, 5.701, 21.605], [4.569, 1.921, 15.272], [7.259, 2.12, 19.139], [6.35, 6.956, 23.191], [6.344, 5.704, 21.605], [6.344, 4.125, 19.157], [4.511, 1.642, 19.333], [1.339, 9.659, 20.032], [4.6, 0.413, 23.562], [9.904, 3.677, 18.02], [6.351, 8.429, 21.803], [4.508, 9.589, 19.814], [9.837, 5.705, 21.606], [5.057, 0.696, 13.84], [7.608, 9.909, 16.172], [9.849, 3.18, 21.803], [2.85, 1.706, 23.19], [2.407, 9.252, 13.706], [4.599, 5.662, 23.561], [8.828, 6.293, 16.756], [8.191, 4.472, 19.958], [1.151, 4.426, 20.029], [9.868, 9.351, 19.328], [6.653, 5.858, 15.483], [8.849, 5.569, 14.341], [5.608, 3.53, 17.367], [4.434, 5.215, 16.191], [9.795, 8.787, 12.389], [5.823, 0.182, 17.444], [2.504, 4.93, 14.977], [2.704, 0.686, 17.65], [6.006, 7.628, 13.973], [9.923, 7.236, 19.025], [8.431, 7.917, 14.416], [4.031, 8.539, 17.031], [3.829, 10.069, 10.887], [2.94, 0.956, 13.103], [9.322, 2.002, 14.24], [0.459, 6.455, 15.274], [0.643, 1.701, 15.755], [1.57, 3.382, 12.374], [0.918, 3.834, 16.374]]}, "notes_on_the_results": {"known_limit": "Where our DFT code holds a lanthanide's 4f shell in the core, it uses pslibrary's PAW files with an added f projector. That projector was set by agreement with VASP, so a repeat in VASP isn't wholly independent. "}, "run_times": ["melt and quench of 2 cells with the learned potential PET-MAD, 64 runs (164 atoms): 3,252 to 5,712 s each on 4 vCPUs (AMD EPYC, Intel Xeon).", "r²SCAN relaxation in VASP, 128 runs (164 atoms): 1,380 to 11,804 s each on 16 vCPUs (AMD EPYC, Intel Xeon).", "HSE06 single point in VASP, 4 runs (164 atoms): 1,364 to 2,276 s each on 16 vCPUs (AMD EPYC)."]}